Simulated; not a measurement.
{"formula": "NiRh4CuGa2", "space_group": "P4/mmm", "property": "relaxed structure and formation energy", "method": {"name": "r²SCAN", "program": "dft", "known_error": "On magnetic metals in our tests, it missed measured formation enthalpies by 0.08 eV per atom and volumes by 2% on average. Its competing phases and elements may have used any of our builds. Put on one zero, their energies agreed within 0.13 meV per atom in nine of ten, but about one magnetic run in fifty ended in another state."}, "notes": ["A learned potential took the relaxation's first steps, and DFT finished it. No distortion of lower symmetry was looked for, except any that an order of spins or orbitals brings, so the crystal may be unstable against one.", "The hull is built from a list of measured and predicted phases of these elements, in the same method. Most of those were relaxed by a learned potential and then loosely by DFT, which in a few left the potential's cell as it was.", "In our tests the cohesive energies of 22 transition metals missed by 0.4 eV per atom on average, and a compound carries its elements' errors in proportion.", "The states at the Fermi level are averaged over about 0.1 eV.", "A label such as Ga1 counts that element's sites, in the structure's order.", "Our list of phases has no other structure of this formula, so none was compared.", "r²SCAN can give a metal moments that are too large, or that the real one lacks, and can choose the wrong order."], "values": {"formation_energy_eV_per_atom": -0.414, "energy_above_hull_meV_per_atom": 9, "cohesive_energy_eV_per_atom": 4.91, "band_gap_eV": 0.0, "states_at_fermi_level_per_eV_per_atom": 0.47, "unenhanced_sommerfeld_coefficient_mJ_per_K2_per_mol_of_atoms": 1.1, "density_g_per_cm3": 10.73, "volume_Å3_per_atom": 13.03, "magnetic_order": "ferromagnetic", "kind_of_order_is_decided_in_this_method": true, "net_moment_μB_per_formula_unit": 2.44, "dimensions_of_bonding": 3, "is_polar": false, "nearest_neighbours_Å": {"Ni–Rh": 2.56, "Rh–Ga": 2.56, "Rh–Cu": 2.58}, "neighbours": {"Ni": "8 Rh at 2.56 Å and 6 Ga (4 at 2.96 and 2 at 2.97 Å)", "Rh": "2 Ni at 2.56 Å, 4 Ga (2 at 2.56 and 2 at 2.58 Å), 2 Cu at 2.58 Å and 6 Rh (1 at 2.94, 4 at 2.96 and 1 at 3.00 Å)", "Cu": "8 Rh at 2.58 Å and 6 Ga (4 at 2.96 and 2 at 2.97 Å)", "Ga1": "8 Rh at 2.58 Å, 4 Cu at 2.96 Å and 2 Ni at 2.97 Å", "Ga2": "8 Rh at 2.56 Å, 4 Ni at 2.96 Å and 2 Cu at 2.97 Å"}, "lowest_mixture_of_other_formulas": [{"formula": "Rh3CuGa2", "space_group": "P-3m1", "share_of_atoms": 0.75, "formation_energy_eV_per_atom": -0.564, "structure_is_by_analogy": true}, {"formula": "Ni4Rh", "space_group": "I4/m", "share_of_atoms": 0.156, "formation_energy_eV_per_atom": -0.002, "structure_is_from": "Alexandria"}, {"formula": "Rh", "share_of_atoms": 0.094}], "energy_above_that_mixture_meV_per_atom": 9}, "structure": {"cell": {"a": 4.189, "c": 5.939}, "sites": [["Ni", "1a", 0, 0, 0], ["Rh", "4i", 0, 0.5, 0.2474], ["Cu", "1d", 0.5, 0.5, 0.5], ["Ga", "1b", 0, 0, 0.5], ["Ga", "1c", 0.5, 0.5, 0]], "relaxed_in": "r²SCAN", "before_relaxation": {"source": "a calculated one from the Open Quantum Materials Database", "space_group": "P4/mmm", "cell": {"a": 4.226, "c": 5.981}, "sites": [["Ni", "1a", 0, 0, 0], ["Rh", "4i", 0, 0.5, 0.2465], ["Cu", "1d", 0.5, 0.5, 0.5], ["Ga", "1b", 0, 0, 0.5], ["Ga", "1c", 0.5, 0.5, 0]]}}, "notes_on_the_results": {"notes": ["The formation energy is relative to ferromagnetic fcc Ni, fcc Rh, fcc Cu and α-Ga."]}, "run_times": {"relaxation_and_ground_state": ["The learned potential PET-OMat, first guess at the structure, which DFT may not use (8 atoms): 9 s on 4 vCPUs (AMD EPYC).", "r²SCAN single point, 8 runs (8 atoms): from 8 s (96 k-points, spin-polarised) to 32 s (1,152 k-points, spin-polarised) on 4 vCPUs, summing to 2.3 min.", "r²SCAN single point, 8 runs (spin-polarised): from 12 s (16 atoms, 256 k-points, light settings) to 55 s (32 atoms, 288 k-points) on 16 vCPUs, summing to 3.0 min.", "r²SCAN relaxation, 3 runs (spin-polarised): from 11 s (8 atoms, 392 k-points, 5 steps) to 51 s (32 atoms, 98 k-points, 4 steps) on 16 vCPUs (AMD EPYC), summing to 75 s.", "r²SCAN relaxation (32 atoms, 98 k-points, spin-polarised, 4 steps): 11 min on 16 vCPUs (AMD EPYC).", "r²SCAN single point, 2 runs (32 atoms, 288 k-points, spin-polarised): 6.6 to 7.6 min each on 32 vCPUs (AMD EPYC).", "r²SCAN single point with band energies (8 atoms, 1,152 k-points, bands at 207 k-points, spin-polarised): 21 s on 16 vCPUs (AMD EPYC).", "Together these used 12 vCPU-hours."]}}